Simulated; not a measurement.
{"what": "the O 1s and Si 2p XPS lines at a defect", "defect": "interstitial H", "place": "6.0 Å into the amorphous SiO₂ from interface 2, amorphous InGaZnO₄ over amorphous SiO₂", "stack": "amorphous SiO₂ on amorphous InGaZnO₄", "series": ["XPS lines: interstitial H in a stack of amorphous SiO₂ on amorphous InGaZnO₄, by its depth at interface 1, amorphous InGaZnO₄ under amorphous SiO₂"], "model": "The clean cell has 245 atoms and is 11.0 × 11.0 Å in the plane. It repeats 14 Å of amorphous InGaZnO₄ and 12 Å of amorphous SiO₂, with no vacuum. The periodic stack has 14 Å of amorphous InGaZnO₄ and 12 Å of amorphous SiO₂, with two abrupt interfaces and no hydrogen. Both glasses were melted and quenched together, with walls to keep their cations from mixing, on the learned potential NEP89, and then annealed on the learned potential PET-MAD, while a restraint kept the layers from polarising along the normal. This one was chosen from 8 that r²SCAN relaxed, by their energies, gaps, built-in fields and odd coordinations. r²SCAN aged it by keeping whichever of 644 local disturbances lowered it, and relaxed its atoms and its period at a fixed area. The disorder of so small a cell leaves a built-in field of about 0.6 V/nm in the amorphous SiO₂, in r²SCAN. It is one model of many possible local structures.", "method": "XPS binding energies by ΔSCF in VASP 6.6.1, with plane waves to 420 eV and PAW potentials, in the screened hybrid HSE06, the meta-GGA r²SCAN and the GGA PBEsol, each self-consistent. A binding energy is the total energy with one core electron taken from one atom, less the ground state's, with the atoms held. The valence electrons relax about the hole. The hole is spherical and has no spin, and the other core electrons are frozen, so there are no multiplets, spin–orbit splittings, satellites or widths. The structures were relaxed beforehand in our DFT code's HSE06. The runs have the one k-point (¼, ¼, ¼). The electron leaves the cell, and the hole's periodic images are removed by this study's own solution of Komsa and Pasquarello's model, with the layers' calculated optical permittivities. That leaves a lone hole at its nearest interface, with the thick layer on each side going on for ever, and with any layer of under 8.5 Å between them as it is. No layer has free carriers. The defect has the lowest form that a search found near its site, from starts that were built by rule or proposed by learned potentials. It's named as it was built, and its bonds show what it became. Only a few of the added and near atoms have a hole. Most near ones were picked for a bond to an added atom or for the largest change of their potential in our DFT code, so they aren't typical. Each charge has the spin that a search for lower electronic states found in our DFT code, and keeps it with the hole. Of the charges that stayed at the defect, those given are up to three that HSE06 has lowest as the Fermi level crosses the upper half of the gap of amorphous InGaZnO₄, with the one at its top, and the neutral one of a bare O vacancy. None under −4 was tried, and those over +4 only for some impurities and added protons. The defect's own images are removed by that model too, with static permittivities, and its cell is lined up with the clean stack at the far atoms. The PAW files are Ga_d, H, In_d, O, Si_GW and Zn. VASP's warning from BRMIX comes once, as a charged cell's run starts from neutral atoms' densities, and is harmless there. Where mixing didn't settle, a run went on by direct minimisation, and any error from FEXCP is that first try's.", "known_errors": "Against measurements, this study's HSE06 values (r²SCAN's at metals) were off on average by 0.32 eV (28.4%) in 55 shifts of atoms at interfaces or defects (with the right sign in 50 of the 51 of 0.3 eV or more), 0.33 eV (12.1%) in 16 shifts between layers (with the right sign in 16 of the 16 of 0.3 eV or more) and 0.42 eV (42% of a typical shift of 1 eV) in 38 lines counted from another element's or from a metal's Fermi level. Our marks are 25% with nine right signs in ten for each of the first two groups, and 0.5 eV for the third. By those, the first misses. Without GeO₂'s values, whose miss led us to change Ge's PAW file, the first group was 0.29 eV (26.6%) off, and the first misses. 49 more measured values have no calculated one. A measured peak's assignment to a bonding is itself often inferred, and some were measured on another shell, as Ga's and Ge's 3d. Of the shifts in the first two groups, O's 12 were 0.50 eV (32.1%) off; Si's 36 were 0.20 eV (10.8%) off. As a test of the frozen core, HSE06's shifts between gas molecules were set against all-electron ΔSCF in PySCF: O 1s was, on average over 15 shifts, 0.02 eV (1%) off; Si 2p was, on average over 5 shifts, 0.26 eV (12%) too large. In r²SCAN, a cell of twice the area moved six shifts in three clean stacks by up to 0.04 eV (4% of a shift of 1 eV), and a 4 × 4 mesh of k-points by up to 0.01. A shift between two layers includes this model's interface dipole. Its error can only be judged from the band offsets, which have the functional's own error too. In our DFT code's HSE06 its barrier for holes from amorphous InGaZnO₄ into amorphous SiO₂, as a mean over its interfaces, is 0.81 eV (51%) under one laboratory's measurement. Over this study's defects the size checks average 0.02, 0.03 and 0.07 eV at charges 0, ±1 and ±2 (about 9, 3 and 6% of the initial-state changes), though far-reaching forms have none. At ±3 and ±4, where few have one, the correction for the defect's images averages 0.4 eV (25%). No higher charge has one, so those are the least sure. ", "notes": ["With the defect in charge +1, 4 bonds beyond the defect's own atoms have formed or broken, so the changes include a rearrangement of the stack."], "conventions": "A shift is positive where the binding energy is higher, and counts from a layer's mean line in the clean stack: O 1s from that of the amorphous InGaZnO₄ and Si 2p from that of the amorphous SiO₂. A mean line is that of the layer's regular inner atoms, with their mean initial state and the mean screening of up to three of them. A shift's initial-state part is that of the core's Kohn–Sham level in the ground state, and its final-state part is the rest, which comes from how the hole is screened. Each binding energy is calculated as a difference from the same line in a gas, and put on an absolute scale by the measured O 1s at 539.9 eV in H₂O (as given in Huang, J. Chem. Theory Comput., 20, 7990, 2024) and Si 2p at 107.3 eV in SiH₄ (as given in Ozaki, arXiv:1607.05544, 2016). A shift uses no measured value. The valence edge of amorphous InGaZnO₄ is its bulk's, at the layer's middle in the clean stack, in each functional's own bands, and a crystal's includes spin–orbit coupling. Its distance from this cell's last filled level is our DFT code's, with r²SCAN's for PBEsol. A measurement from the Fermi level is higher by that level's height over the edge. An IAO charge is an atom's charge in our DFT code's intrinsic atomic orbitals, in HSE06, without the hole. Atoms keep their numbers in the clean stack. A depth counts from the plane that divides two layers, which an interface's own atoms can lie on either side of. Interface 1 is amorphous InGaZnO₄ under amorphous SiO₂. Interface 2 is amorphous InGaZnO₄ over amorphous SiO₂. Added atoms follow the last. A change is an atom's binding energy with the defect, less its own in the clean stack. Places in Å count from the defect's centre, with z across the layers.", "mean_lines_of_the_clean_stack": [{"line": "O 1s", "layer": "amorphous InGaZnO₄", "inner_atoms": 48, "of_which_a_hole_counts_in_the_mean": 3, "shift_eV": "the zero", "O 1s binding energy from the valence edge of amorphous InGaZnO₄, eV": {"HSE06": 527.8, "r²SCAN": 528.65, "PBEsol": 529.04}, "standard_deviation_of_their_initial_state_shifts_in_PBEsol_eV": 0.29, "slope_of_the_layer's_initial_state_shifts_along_z_in_PBEsol_eV_per_nm": -0.1, "part of the line that is screening by the other layers, in the continuum model, eV": 0.04}, {"line": "Si 2p", "layer": "amorphous SiO₂", "inner_atoms": 19, "of_which_a_hole_counts_in_the_mean": 3, "shift_eV": "the zero", "Si 2p binding energy from the valence edge of amorphous InGaZnO₄, eV": {"HSE06": 100.33, "r²SCAN": 101.15, "PBEsol": 101.21}, "standard_deviation_of_their_initial_state_shifts_in_PBEsol_eV": 0.23, "slope_of_the_layer's_initial_state_shifts_along_z_in_PBEsol_eV_per_nm": 0.53, "part of the line that is screening by the other layers, in the continuum model, eV": -0.11}, {"line": "O 1s", "layer": "amorphous SiO₂", "inner_atoms": 37, "of_which_a_hole_counts_in_the_mean": 3, "shift_eV": {"HSE06": 1.6, "r²SCAN": 1.64, "PBEsol": 1.53}, "O 1s binding energy from the valence edge of amorphous InGaZnO₄, eV": {"HSE06": 529.41, "r²SCAN": 530.29, "PBEsol": 530.57}, "standard_deviation_of_their_initial_state_shifts_in_PBEsol_eV": 0.22, "slope_of_the_layer's_initial_state_shifts_along_z_in_PBEsol_eV_per_nm": 0.53, "part of the line that is screening by the other layers, in the continuum model, eV": -0.09}], "the_same_atoms_in_the_clean_stack": [{"atom": "O127", "place": "0.9 Å into the amorphous SiO₂ from interface 1", "bonds_angstrom": {"Si157": 1.592, "In30": 2.078}, "bond_angles_degrees": [100], "iao_charge": -0.91, "O 1s shift, eV": {"HSE06": -0.76, "r²SCAN": -0.73, "PBEsol": -0.76}, "parts_of_PBEsol's_shift_eV": {"initial_state": -1.6, "final_state": 0.84}}, {"atom": "Si157", "place": "0.3 Å into the amorphous InGaZnO₄ from interface 1", "bonds_angstrom": {"O127": 1.592, "O245": 1.628, "O136": 1.634, "O202": 1.641}, "iao_charge": 1.7, "parts_of_PBEsol's_shift_eV": {"initial_state": -1.06, "final_state": -0.55}}], "with_the_defect": [{"charge": "+1", "net_spin_moment_mu_B": 0, "Fermi levels at which our DFT code's HSE06 has it lowest of the charges that stayed at the defect, in eV over the valence edge of amorphous InGaZnO₄ where that layer comes nearest, in a gap of 2.62 eV": [0.0, 2.62], "place": "1.8 Å into the amorphous SiO₂ from interface 1", "new_bonds_angstrom": {"In28–O212": 2.28, "In37–O130": 2.33, "Zn52–O188": 2.3, "O127–H246": 0.97}, "broken_bonds_angstrom": {"In28–O223": 2.93}, "atoms_with_a_hole": [{"atom": "O127", "which": "bonded to the added H", "place": "1.0 Å into the amorphous SiO₂ from interface 1", "bonds_angstrom": {"H246": 0.973, "Si157": 1.649, "In30": 2.298}, "bond_angles_degrees": [97, 120, 125], "iao_charge": -0.78, "O 1s shift, eV": {"HSE06": 2.39, "r²SCAN": 2.39, "PBEsol": 2.16}, "parts_of_PBEsol's_shift_eV": {"initial_state": 0.64, "final_state": 1.52}, "change_eV": {"HSE06": 3.15, "r²SCAN": 3.12, "PBEsol": 2.92}, "parts_of_PBEsol's_change_eV": {"initial_state": 2.24, "final_state": 0.68}}, {"atom": "Si157", "which": "2.3 Å from the defect's centre", "place": "0.3 Å into the amorphous InGaZnO₄ from interface 1", "bonds_angstrom": {"O245": 1.605, "O136": 1.611, "O202": 1.632, "O127": 1.649}, "iao_charge": 1.75, "parts_of_PBEsol's_shift_eV": {"initial_state": 0.1, "final_state": -0.51}, "change_eV": {"HSE06": 1.31, "r²SCAN": 1.28, "PBEsol": 1.19}, "parts_of_PBEsol's_change_eV": {"initial_state": 1.16, "final_state": 0.03}}], "near_atoms_angstrom": {"H246": [0.0, 0.0, 0.0], "O127": [-0.38, 0.27, -0.85], "O86": [0.56, 1.63], "Si157": [-0.46, -0.69, -2.19], "O190": [-1.29, 1.48, 1.4], "Si171": [-0.76, 0.29, 2.34], "O109": [-0.3, -2.6, 0.6], "Si148": [0.82, -2.04], "In30": [0.37, 2.16, -1.93], "O245": [0.34, -2.08, -2.08], "O107": [0.77, 3.03, -0.19], "O182": [-1.89, -0.84, 2.4], "O184": [2.63, -0.12, -1.77], "O202": [0.16, 0.43, -3.21], "O131": [-3.34, -0.4, 0.18], "O179": [2.2, -2.48, 0.91], "O136": [-1.96, -1.01, -2.67]}, "PBEsol's initial-state changes of the near atoms' lines, with no hole, eV": {"O127 1s": 2.24, "O86 1s": 0.94, "Si157 2p": 1.16, "O190 1s": 0.58, "Si171 2p": 0.58, "O109 1s": 0.45, "Si148 2p": 0.45, "In30 3d": 0.69, "O245 1s": 0.51, "O107 1s": 0.58, "O182 1s": 0.55, "O184 1s": 0.25, "O202 1s": 0.79, "O179 1s": 0.07, "O136 1s": 0.44}}], "agreement_of_the_functionals_on_the_changes": {"margin": 0.1, "all methods": {"on_each_atom's_sign": {"agree": 2, "disagree": 0}, "on_each_pair's_order": {"agree": 1, "disagree": 0}}, "r²SCAN against HSE06": {"on_each_atom's_sign": {"agree": 2, "disagree": 0}, "on_each_pair's_order": {"agree": 1, "disagree": 0}, "mean_difference": -0.03, "mean_absolute_difference_as_percent_of_the_mean_size": 1.3, "mean_absolute_difference_in_changes_between_atoms_as_percent_of_their_mean_size": 0.0}, "PBEsol against HSE06": {"on_each_atom's_sign": {"agree": 2, "disagree": 0}, "on_each_pair's_order": {"agree": 1, "disagree": 0}, "mean_difference": -0.175, "mean_absolute_difference_as_percent_of_the_mean_size": 7.8, "mean_absolute_difference_in_changes_between_atoms_as_percent_of_their_mean_size": 6.0}}, "median minutes for one hole on 32 CPUs, with each functional starting from the last one's orbitals": {"PBEsol": 6.2, "r²SCAN": 6.9, "HSE06": 67.2}, "run_times": ["single points of the ground state in VASP, in PBEsol, then r²SCAN, then HSE06, 2 runs (245 to 246 atoms): 4,713 to 5,355 s each on 32 vCPUs (Intel Xeon).", "single points with a core hole in VASP, in PBEsol, then r²SCAN, then HSE06, 13 runs (245 to 246 atoms): 3,257 to 8,041 s each on 32 vCPUs (AMD EPYC, Intel Xeon)."]}